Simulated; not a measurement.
{"formula": "CmPoBr", "space_group": "P4/nmm", "property": "relaxed structure and formation energy", "method": {"name": "r²SCAN+rVV10", "program": "dft", "known_error": "On compounds of Pa to Cm in our tests, with or without rVV10, it missed over 50 measured formation enthalpies by 0.07 to 0.08 eV per atom and 147 volumes by 2.2% on average."}, "notes": ["DFT took every step of the relaxation. No distortion of lower symmetry was looked for, except any that an order of spins or orbitals brings, so the crystal may be unstable against one.", "The values with spin–orbit coupling rest on a further run, with no atom moved and the spins started along c. All the others leave it out. With Pa to Cm we haven't tested the coupling's effect on the formation energy against measurement, and it can differ much between functionals and between programs.", "The hull is built from a list of measured and predicted phases of these elements, in the same method. Most of those were relaxed by a learned potential and then loosely by DFT, which in a few left the potential's cell as it was.", "In our tests the cohesive energies of Th to Cm missed by up to 1 eV per atom.", "Without spin–orbit coupling, which lowers free atoms of Tl, Pb, Bi and Po, the cohesive energy is too high.", "The density takes Po's mass number as 209.", "The density takes Cm's mass number as 247.", "Nearly all the compounds of Cm and Po from which the hull is built are copies of like elements' compounds, so a missing competing phase is likelier than usual.", "Without spin–orbit coupling, the gap in r²SCAN+rVV10 of a compound of Pb, Bi or Po can be far wider than the real one, as it is in PbTe and Bi₂Te₃.", "With spin–orbit coupling a gap in r²SCAN+rVV10 is usually too narrow, so it needn't be nearer the real one than the gap without.", "r²SCAN+rVV10 can choose the wrong magnetic order, or give one to a crystal that really has none."], "caution": "Some of these results are doubtful; see the notes after them.", "structure": {"origin_choice": 2, "cell": {"a": 4.609, "c": 8.392}, "sites": [["Cm", "2c", 0.25, 0.25, 0.2449], ["Po", "2c", 0.25, 0.25, 0.6345], ["Br", "2a", 0.75, 0.25, 0]], "relaxed_in": "r²SCAN+rVV10", "before_relaxation": {"source": "a guess, made by putting other elements into another crystal's structure, with its cell estimated from like compounds, by learned potentials and a fit to DFT's volumes", "space_group": "P4/nmm", "origin_choice": 2, "cell": {"a": 4.587, "c": 8.311}, "sites": [["Cm", "2c", 0.25, 0.25, 0.2507], ["Po", "2c", 0.25, 0.25, 0.6353], ["Br", "2a", 0.75, 0.25, 0]]}}, "values": {"formation_energy_eV_per_atom": -1.555, "energy_above_hull_meV_per_atom": 45, "cohesive_energy_eV_per_atom": 4.24, "band_gap_eV": 0.49, "gap_is_direct": true, "least_direct_gap_eV": 0.49, "density_g_per_cm3": 9.98, "volume_Å3_per_atom": 29.72, "magnetic_order": "ferromagnetic", "kind_of_order_is_decided_in_this_method": false, "net_moment_μB_per_formula_unit": 7.0, "formation_energy_with_spin_orbit_eV_per_atom": -1.462, "band_gap_with_spin_orbit_eV": 0.0, "dimensions_of_bonding": 3, "is_polar": false, "nearest_neighbours_Å": {"Cm–Br": 3.09, "Cm–Po": 3.27}, "neighbours": {"Cm": "4 Br at 3.09 Å and 5 Po (1 at 3.27 and 4 at 3.41 Å)", "Po": "5 Cm (1 at 3.27 and 4 at 3.41 Å)", "Br": "4 Cm at 3.09 Å [BrCm₄ tetrahedron, angles 97 to 116°]"}, "shortest_distances_of_other_pairs_Å": {"Po–Po": 3.96}, "lowest_mixture_of_other_formulas": [{"formula": "Cm3Po4Br", "space_group": "Pnma", "share_of_atoms": 0.667, "formation_energy_eV_per_atom": -1.371, "structure_is_by_analogy": true}, {"formula": "CmBr3", "space_group": "Cmcm", "share_of_atoms": 0.333, "formation_energy_eV_per_atom": -2.057, "structure_is_by_analogy": true}], "energy_above_that_mixture_meV_per_atom": 45}, "notes_on_the_results": {"notes": ["Through its 4 Br, Cm shares edges with 4 Cm, and corners with 4 Cm (Cm–Br–Cm 97°). That count leaves out Po.", "The formation energy is relative to antiferromagnetic distorted double hcp Cm, simple cubic Po and solid Br₂.", "Another structure of this formula, one built by analogy with a form of SmSBr, in space group P2_1/c, lies 37 meV per atom above the crystal.", "The relaxed crystal is itself among the listed phases, one built by analogy with a form of NdTeCl.", "Polonium and curium have no stable isotopes, so this crystal is radioactive.", "The magnetic order is undecided, since the lowest states are too close to rank with confidence.", "The gap depends on the order: in r²SCAN+rVV10 and on the same k-points, another state, with opposed spins and no net moment, has a gap that is 0.43 eV wider.", "The band gap is direct, at Γ. Both edges of the gap belong to the majority spin.", "With spin–orbit coupling any gap is at most 0.05 eV."]}, "run_times": {"relaxation_and_ground_state": ["r²SCAN+rVV10 single point, 9 runs (spin-polarised): from 26 s (6 atoms, 64 k-points, light settings) to 59 s (6 atoms, 192 k-points) on 4 vCPUs (Intel Xeon), summing to 5.8 min.", "r²SCAN+rVV10 single point, 2 runs (12 atoms, 96 k-points, spin-polarised): 11 to 35 s each on 16 vCPUs.", "r²SCAN+rVV10 relaxation (6 atoms, 100 k-points, spin-polarised, 9 steps): 2.7 min on 4 vCPUs (Intel Xeon).", "r²SCAN+rVV10 single point with band energies (6 atoms, 192 k-points, bands at 88 k-points, spin-polarised): 11 s on 16 vCPUs (AMD EPYC).", "r²SCAN+rVV10 single point with band energies, 4 runs (6 atoms, spin-polarised): from 52 s (64 k-points, bands at 10 k-points) to 72 s (192 k-points, bands at 4 k-points) on 4 vCPUs (Intel Xeon), summing to 4.2 min.", "r²SCAN+rVV10+SOC single point with band energies (6 atoms, 64 k-points, bands at 10 k-points): 4.8 min on 4 vCPUs (Intel Xeon).", "Together these used 86 vCPU-minutes."]}}